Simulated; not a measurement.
{"formula": "ScRuH", "space_group": "Pmma", "property": "Mössbauer parameters", "of": {"nucleus": "99Ru"}, "method": {"name": "r²SCAN", "program": "dft", "known_error": "In our tests its isomer shifts missed 11 measured ones by 0.06 mm/s on average, of a range of 1.9."}, "notes": ["The parameters are for atoms at rest. Velocities are for the γ ray of 89.4 keV. The coupling is eQVzz, for the excited level's tabulated quadrupole moment Q of +231 mb (Stone, IAEA, INDC(NDS)-0833, 2021).", "The isomer shift is against Ru metal, from the density at the nucleus by a straight line that is fitted to the measured shifts of 11 sites. Four of those are complex ions, which we calculated in salts of our own choice. We haven't compared this nucleus's calculated couplings with measured ones."], "structure": {"cell": {"a": 4.643, "b": 3.279, "c": 4.69}, "sites": [["Sc", "2e", 0.25, 0, 0.2569], ["Ru", "2f", 0.25, 0.5, 0.7229], ["H", "2b", 0, 0.5, 0]], "relaxed_in": "r²SCAN", "starting_structure": "a calculated one, made by putting other elements into a structure from the Materials Project or the Crystallography Open Database and relaxing it with the learned potential PET-OMat"}, "values": {"sites": {"Ru": {"isomer_shift_mm_per_s": -0.26, "quadrupole_coupling_mm_per_s": -0.15, "Vzz_1e21_V_per_m2": -1.88, "asymmetry": 0.67, "Vzz_axis": "along b"}}}, "ground_state": {"method": "r²SCAN", "program": "dft", "energy_above_hull_meV_per_atom": 0, "magnetic_order": "none"}, "notes_on_the_results": {"notes": ["By Löwdin's projections, Ru's d orbitals hold 7.58 electrons, and dxy + dx²−y² − (dxz + dyz)/2 − dz² is −0.13, with z along the axis of Vzz. These counts move charge from anions to cations, so they compare only between sites with like neighbours, and to about 0.03 electron. A positive imbalance makes Vzz more positive, but uneven p orbitals, which aren't counted, often outweigh it."]}, "run_times": {"this_property": ["r²SCAN single point with electric field gradients (6 atoms, 5,616 k-points): 9 s on 16 vCPUs (Intel Xeon).", "r²SCAN single point with electric field gradients (6 atoms, 2,520 k-points): 11 s on 4 vCPUs (AMD EPYC).", "r²SCAN single point (6 atoms, 1,232 k-points): 7 s on 4 vCPUs (AMD EPYC).", "Together these used 3.6 vCPU-minutes."]}}